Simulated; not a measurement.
{"formula": "ZnCo2O4", "space_group": "Fd-3m", "property": "the electronic and static permittivities, Born charges and optical vibrations at Γ", "method": {"name": "the dielectric response, starting from the crystal as relaxed in LDA", "program": "our DFT code", "run_in": "LDA", "as_run": ["Our DFT code calculated the response to a field and the vibrations at Γ by perturbation theory in LDA, for the relaxed crystal. The k-mesh may be coarse for the vibrations. It wasn't refined further, since a small error in their forces would change the static permittivity by under 4%."], "by_quantity": ["birefringence: LDA, of the electrons alone, at long wavelengths; in size", "refractive index: LDA, of the electrons alone, at long wavelengths"], "in_general": "Perturbation theory gives the electronic permittivity and, except in most magnets, the Born charges. Where it can't take the ground state's functional, another stands in. Harmonic vibrations give the ions' part. Against measurements, r²SCAN's electronic permittivity was typically 5% off (HSE06's 2%), at worst 31% high or 66% low, and the top frequency 3%. Across 120 crystals, r²SCAN's static permittivity was typically 4% off below 20, and 21% above. Our DFT code gives the electrons' response and force constants. A repeat uses VASP. Our own scripts take slopes where runs give only forces or Berry phases, impose symmetry and sum rules, find the modes, and apply Gonze and Lee's formulas.", "caveats": ["In our tests r²SCAN's ε∞ was 7% above measurement in GaAs, but 29% in Cu₂O, whose band edge has d states."]}, "notes": ["Our DFT code calculated the response to a field and the vibrations at Γ by perturbation theory in LDA, for the relaxed crystal. The k-mesh may be coarse for the vibrations. It wasn't refined further, since a small error in their forces would change the static permittivity by under 4%."], "caution": "Some of these results are doubtful; see the notes after them.", "structure": {"origin_choice": 2, "cell": {"a": 7.95}, "sites": [["Zn", "8a", 0.125, 0.125, 0.125], ["Co", "16d", 0.5, 0.5, 0.5], ["O", "32e", 0.2646, 0.2646, 0.2646]], "relaxed_in": "LDA", "starting_structure": "a calculated one from the Materials Project"}, "values": {"electronic_permittivity": 11.03, "static_permittivity": 13.6, "refractive_index": 3.321, "birefringence": 0, "lowest_optical_vibration_at_Γ_in_cm⁻¹": 183, "highest_vibration_at_Γ_without_the_longitudinal_shift_in_cm⁻¹": 720, "highest_vibration_at_Γ_with_the_longitudinal_shift_in_cm⁻¹": 720}, "notes_on_the_results": {"notes": ["Electronic permittivity ε∞, with the ions held: 11.03. Well below the gap and above the vibrations, the mean gives a refractive index of 3.321. In LDA, whose gaps are usually too narrow, the least direct gap is only 0.67 eV, so the index and the figures that follow from it may be too large. In our tests r²SCAN's ε∞ was 7% above measurement in GaAs, but 29% in Cu₂O, whose band edge has d states.", "Born charges in e, as means over directions: Zn +2.15, Co +2.08 (principal values +1.62, +1.62 and +3.00), O −1.58.", "Static permittivity, with the ions free and the cell held: 13.6. Of the 2.54 that the ions add to the mean, 1.58 comes from the vibration at 607 cm⁻¹ (kinetic energy 67% O and 33% Co) and 0.80 from that at 207 cm⁻¹ (64% Zn, 25% Co and 10% O). The polar vibrations' mean frequency, weighted by what each adds and taken over inverse squares, is 328 cm⁻¹.", "Optical vibrations at Γ, without the longitudinal shift, in cm⁻¹: 183 (×3), 207* (×3), 242 (×3), 385 (×2), 395* (×3), 462 (×3), 489 (×2), 494, 533 (×3), 537 (×3), 541 (×2), 607* (×3), 630 (×3), 659* (×3), 698, 720. Those marked * are infrared-active. The lowest one's kinetic energy is 94% Zn, and the highest one's 100% O. With the field that a long polar wave brings, the polar vibrations reach 668 cm⁻¹ at most, so the highest frequency is still the 720 of one that isn't polar."], "on_the_method": {"caveats": ["In LDA, whose gaps are usually too narrow, the least direct gap is only 0.67 eV, so the index and the figures that follow from it may be too large."]}}, "run_times": {"this_calculation": ["Our DFT code, LDA DFPT Γ-point phonons, permittivity and Born charges with their ground state (14 atoms, 7×7×7 k-mesh, further k-points of its own for the field's response): 31 s on 16 vCPUs (AMD EPYC)."]}}